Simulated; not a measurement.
{"formula": "Ti3ZnO", "space_group": "Cmcm", "property": "plasma frequency and Fermi velocity", "method": {"name": "r²SCAN", "program": "The DFT code and BoltzTraP2 26.3.1", "known_error": "In our tests on 28 metals, its plasma frequencies missed the measured ones by 13% in the median and were mostly too high, most of all in the magnets Fe and FeSn, at 1.7 and 2.6 times the measured."}, "notes": ["BoltzTraP2 interpolated the bands from 684 irreducible k-points. The sums over the Fermi surface are at 300 K, without spin–orbit coupling. The plasma frequency is Drude's, unscreened. All electrons are taken to have one mean free path λ, which isn't calculated. Correlations that make electrons heavier are left out."], "values": {"plasma_frequency_eV": 3.35, "rms_fermi_velocity_1e5_m_per_s": 3.08, "resistivity_times_mean_free_path_1e-16_ohm_m2": 13.8, "lowest_plasma_frequency_eV": 2.01, "highest_plasma_frequency_eV": 4.79, "resistivity_times_mean_free_path_along_best_axis_1e-16_ohm_m2": 7.04, "resistivity_times_mean_free_path_along_worst_axis_1e-16_ohm_m2": 34.8}, "structure": {"cell": {"a": 3.078, "b": 10.456, "c": 8.321}, "sites": [["Ti", "4c", 0, 0.0411, 0.25], ["Ti", "8f", 0, 0.3711, 0.0384], ["Zn", "4c", 0, 0.7488, 0.25], ["O", "4a", 0, 0, 0]], "relaxed_in": "r²SCAN", "starting_structure": "a calculated one from the Open Quantum Materials Database"}, "ground_state": {"method": "r²SCAN", "program": "dft", "energy_above_hull_meV_per_atom": 0, "magnetic_order": "none"}, "notes_on_the_results": {"notes": ["The plasma frequency is 4.79 eV along a, 2.60 along c and 2.01 along b, with a root mean square of 3.35.", "The resistivity times λ is 7.04 × 10⁻¹⁶ Ω m² along a, 21.5 along c and 34.8 along b, with a harmonic mean of 13.8."]}, "run_times": {"this_property": ["r²SCAN single point with band energies, 5 runs (10 atoms, 432 k-points): from 10 s (bands at 120 k-points) to 14 s (bands at 684 k-points) on 16 vCPUs (AMD EPYC), summing to 59 s.", "BoltzTraP2, band interpolation and Boltzmann transport, 3 runs (10 atoms, 8 bands): from 3 s (120 irreducible k-points) to 5 s (684 irreducible k-points) on 4 vCPUs (Intel Xeon), summing to 12 s.", "Together these used 17 vCPU-minutes."]}}